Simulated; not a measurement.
{"material": "amorphous Sb₂₈Ge₂₂Si₂₀Te₃₀", "nominal_atomic_percent": {"Ge": 22.0, "Sb": 28.0, "Si": 20.0, "Te": 30.0}, "how_its_cells_were_made": "A learned potential (a NEP) cooled 6 melts of about 100 atoms (starting temperature 1200 K) at 0.7 K/ps, under 0.3 GPa, and another, PET-MAD, annealed them. VASP, in r²SCAN+rVV10 without spin, then relaxed each glass's atoms and volume at 0 K. The melts were cooled under a load, which was chosen to bring six trial glasses near their measured densities. So fast a quench leaves more disorder than a real glass has, and the composition may really crystallise or unmix.", "cell": "Number 4 of 6. One cell's values scatter about the glass's.", "atoms_in_the_cell": {"Ge": 22, "Sb": 28, "Si": 20, "Te": 30}, "structure": {"method": "A learned potential's quench, last relaxed in r²SCAN+rVV10 by our DFT code.", "cubic_cell_side_angstrom": 14.544, "positions_angstrom": {"Ge": [[10.25, 8.31, 4.88], [9.05, 5.36, 1.26], [6.86, 4.49, 6.92], [2.15, 7.66, 9.17], [5.0, 8.18, 2.74], [11.63, 10.1, 5.78], [10.57, 7.03, 12.3], [1.24, 1.74, 0.41], [3.98, 6.79, 7.81], [6.09, 13.88, 13.41], [1.27, 10.61, 4.58], [10.66, 4.9, 13.89], [12.81, 6.86, 1.8], [3.23, 4.98, 6.36], [3.49, 2.87, 0.42], [13.92, 3.02, 14.04], [7.51, 1.03, 8.01], [12.6, 4.57, 0.84], [6.71, 9.55, 3.79], [0.1, 1.3, 2.52], [0.69, 12.57, 6.05], [7.69, 12.63, 1.92]], "Sb": [[7.99, 11.46, 6.79], [5.46, 5.65, 3.56], [0.72, 6.47, 13.49], [13.72, 0.5, 11.39], [3.63, 6.61, 13.41], [5.86, 9.71, 9.94], [10.81, 1.0, 2.67], [13.48, 3.37, 11.47], [12.05, 9.63, 8.36], [1.86, 1.73, 4.51], [1.11, 14.11, 13.4], [0.71, 8.01, 1.33], [4.7, 9.33, 7.28], [3.34, 8.9, 11.21], [7.53, 0.79, 1.74], [0.7, 12.03, 8.77], [4.79, 1.3, 8.26], [9.65, 4.53, 3.78], [11.87, 6.32, 4.31], [1.2, 3.91, 7.74], [9.32, 10.14, 9.02], [10.69, 2.83, 12.18], [4.96, 2.92, 5.86], [8.56, 3.4, 8.65], [12.7, 3.11, 3.11], [1.89, 11.39, 11.42], [13.13, 13.66, 2.71], [10.07, 11.54, 2.55]], "Si": [[8.54, 7.5, 6.32], [12.58, 12.03, 9.26], [10.13, 1.01, 5.2], [8.98, 7.57, 8.65], [6.98, 9.19, 6.1], [5.04, 8.4, 0.3], [14.19, 10.37, 12.41], [7.0, 7.35, 9.91], [2.78, 0.65, 11.72], [10.05, 11.81, 5.21], [7.36, 8.28, 14.08], [8.96, 9.22, 3.04], [11.11, 13.66, 6.13], [7.69, 5.73, 5.05], [11.1, 13.79, 8.48], [5.82, 5.64, 8.8], [6.68, 11.8, 14.41], [2.47, 13.83, 5.1], [13.29, 13.75, 5.3], [9.03, 7.78, 1.19]], "Te": [[4.71, 0.18, 0.92], [10.85, 6.12, 9.54], [5.99, 3.58, 10.27], [2.1, 12.49, 2.91], [3.09, 3.08, 12.28], [13.45, 9.65, 3.93], [10.79, 3.11, 6.48], [14.24, 1.36, 6.31], [13.62, 8.04, 11.66], [2.91, 8.48, 4.35], [8.79, 13.8, 9.61], [4.89, 13.85, 11.13], [4.36, 10.81, 14.53], [8.18, 0.86, 13.52], [12.02, 1.04, 13.94], [0.86, 5.41, 5.33], [5.97, 12.01, 3.74], [1.56, 0.61, 9.5], [4.38, 13.37, 6.69], [6.47, 4.87, 1.03], [11.31, 8.51, 0.33], [14.5, 10.68, 0.32], [2.55, 5.36, 1.37], [0.66, 5.67, 9.83], [7.61, 6.43, 12.28], [8.25, 10.42, 13.02], [7.66, 0.57, 5.41], [12.16, 11.78, 11.77], [0.83, 9.3, 7.65], [11.94, 1.63, 8.79]]}}, "density": {"method": "The volume that VASP's r²SCAN+rVV10 gave after the learned potential's quench.", "known_error": "It was about 4% under the measured density in 32 chalcogenide glasses and films.", "g_per_cm3": 5.07}, "thermal_conductivity": {"method": "Calculated by the harmonic theory of Allen and Feldman, in r²SCAN+rVV10 without spin, by our plane-wave PAW DFT code. That relaxed the cell's atoms again at its volume, to 0.003 eV/Å, and found its force constants by perturbation theory, at 300 eV and Γ. They were interpolated to 4×4×4 wavevectors. The long-ranged forces of the Born charges are left out in this cell, where the filled and empty levels at that k-point, which may be a defect's, lie within 0.5 eV, and the levels there are smeared by 0.05 eV. A mode's diffusivity sums its couplings to the others by the heat flux, and we gave that sum's delta function a Gaussian's standard deviation of 0.38 meV, which is four spacings of the lower half of the modes. The modes have Bose–Einstein statistics, and the structure is frozen at every temperature. Anharmonicity, the long free paths of sound waves, any electrons' heat and a film's interfaces are left out.", "known_error": "It usually reads low, and it failed its check on changes. For about 35 chalcogenide glasses and films at room temperature, it gave a median of about 0.75 of the measured value, and 0.6 to 1.15 for eight in ten. Most bulk selenides read about 0.7, as did Ge₂Sb₂Te₅, the best-measured film, while one laboratory's films and two Te-rich glasses mostly read high. It followed the changes among bulk Ge–Ga–Se glasses, but among like tellurides it did worse than assuming none. Other temperatures are unchecked, and many such glasses soften or crystallise below 600 K.", "at_300_k_w_per_m_k": 0.137, "along_x_y_and_z_at_300_k_w_per_m_k": [0.139, 0.138, 0.133], "by_temperature_w_per_m_k": {"100 K": 0.126, "150 K": 0.132, "200 K": 0.135, "250 K": 0.136, "300 K": 0.137, "400 K": 0.137, "500 K": 0.138, "600 K": 0.138}}, "run_times": ["r²SCAN+rVV10 relaxation, perturbation theory and Allen–Feldman sums in our DFT code (100 atoms): 798 s on 16 vCPUs (AMD EPYC)."]}